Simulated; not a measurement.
{"formula": "YAl3", "space_group": "Pm-3m", "property": "plasma frequency and Fermi velocity", "method": {"name": "r²SCAN", "program": "The DFT code and BoltzTraP2 26.3.1", "known_error": "In our tests on 28 metals, its plasma frequencies missed the measured ones by 13% in the median and were mostly too high, most of all in the magnets Fe and FeSn, at 1.7 and 2.6 times the measured."}, "notes": ["BoltzTraP2 interpolated the bands from 110 irreducible k-points. The sums over the Fermi surface are at 300 K, without spin–orbit coupling. The plasma frequency is Drude's, unscreened. All electrons are taken to have one mean free path λ, which isn't calculated. Correlations that make electrons heavier are left out."], "caution": "The crystal's structure or ground state is in some doubt; see the notes after the results.", "values": {"plasma_frequency_eV": 6.06, "rms_fermi_velocity_1e5_m_per_s": 10.0, "resistivity_times_mean_free_path_1e-16_ohm_m2": 14.2}, "structure": {"cell": {"a": 4.244}, "sites": [["Y", "1a", 0, 0, 0], ["Al", "3c", 0, 0.5, 0.5]], "relaxed_in": "r²SCAN", "starting_structure": "a calculated one from the Materials Project"}, "ground_state": {"method": "r²SCAN", "program": "dft", "energy_above_hull_meV_per_atom": 29, "magnetic_order": "none"}, "notes_on_the_results": {"notes": ["The remaining notes are on the crystal's structure and ground state.", "The crystal lies 29 meV per atom above another structure of this formula, one from the Materials Project in space group P6_3/mmc."]}, "run_times": {"this_property": ["r²SCAN single point with band energies, 3 runs (4 atoms, 9×9×9 k-mesh): from 3 s (bands at 56 k-points) to 8 s (bands at 320 k-points) on 4 vCPUs, summing to 15 s.", "BoltzTraP2, band interpolation and Boltzmann transport, 2 runs (4 atoms, 2 bands): 6 s (56 irreducible k-points) and 7 s (110 irreducible k-points) on 4 vCPUs (AMD EPYC).", "Together these used 1.9 vCPU-minutes."]}}